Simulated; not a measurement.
{"formula": "Gd2YMg3AuGa2", "space_group": "Amm2", "property": "plasma frequency and Fermi velocity", "method": {"name": "r²SCAN", "program": "The DFT code and BoltzTraP2 26.3.1", "known_error": "In our tests on 28 metals, its plasma frequencies missed the measured ones by 13% in the median and were mostly too high, most of all in the magnets Fe and FeSn, at 1.7 and 2.6 times the measured."}, "notes": ["BoltzTraP2 interpolated the bands from 231 irreducible k-points. The sums over the Fermi surface are at 300 K, without spin–orbit coupling. The plasma frequency is Drude's, unscreened. All electrons are taken to have one mean free path λ, which isn't calculated. Correlations that make electrons heavier are left out.", "These are the figures of the magnetic order that is given, and can change much with that order.", "The remaining notes are on the crystal's structure and ground state.", "r²SCAN can choose the wrong magnetic order in a metal."], "values": {"plasma_frequency_eV": 2.5, "rms_fermi_velocity_1e5_m_per_s": 3.83, "resistivity_times_mean_free_path_1e-16_ohm_m2": 35.6, "lowest_plasma_frequency_eV": 1.48, "highest_plasma_frequency_eV": 3.68, "resistivity_times_mean_free_path_along_best_axis_1e-16_ohm_m2": 17.6, "resistivity_times_mean_free_path_along_worst_axis_1e-16_ohm_m2": 93.7}, "structure": {"cell": {"a": 4.372, "b": 12.725, "c": 7.379}, "sites": [["Gd", "4d", 0, 0.2092, 0], ["Y", "2a", 0, 0, 0.3742], ["Mg", "2b", 0.5, 0, 0.0334], ["Mg", "4e", 0.5, 0.1213, 0.6691], ["Au", "2a", 0, 0, 0.7882], ["Ga", "4e", 0.5, 0.1657, 0.2913]], "relaxed_in": "r²SCAN", "starting_structure": "a calculated one from the Open Quantum Materials Database"}, "ground_state": {"method": "r²SCAN", "program": "dft", "energy_above_hull_meV_per_atom": 0, "magnetic_order": "antiferromagnetic"}, "notes_on_the_results": {"notes": ["The plasma frequency is 3.68 eV along a, 1.73 along c and 1.48 along b, with a root mean square of 2.50. On their own k-mesh, these sums have 0.37 states per eV and atom at the Fermi level.", "The resistivity times λ is 17.6 × 10⁻¹⁶ Ω m² along a, 59.5 along c and 93.7 along b, with a harmonic mean of 35.6."]}, "run_times": {"this_property": ["r²SCAN single point with band energies, 5 runs (18 atoms, 240 k-points, spin-polarised): from 1.7 min (bands at 102 k-points) to 10 min (bands at 320 k-points) on 16 vCPUs (Intel Xeon), summing to 26 min.", "BoltzTraP2, band interpolation and Boltzmann transport, 3 runs (18 atoms): from 3 s (14 bands, 38 irreducible k-points) to 8 s (14 bands, 231 irreducible k-points) on 4 vCPUs (AMD EPYC), summing to 15 s.", "Together these used 6.9 vCPU-hours."]}}